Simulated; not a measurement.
{"formula": "Ba6Os2ON6", "space_group": "R-3", "property": "surface energy and work function", "of": {"face": "(0 1 -1 2)", "terminations": ["2 Ba, with O at 0.41 Å beneath it as cut", "2 N, with Ba2Os2N2 at 1.23 Å beneath it as cut"]}, "method": {"name": "r²SCAN on a slab", "program": "dft", "known_error": "In our r²SCAN tests on four faces of Fe and Ni, work functions were 0.25 to 1.0 eV too low, and Fe's mean surface energy matched measurement; other magnets' are untested."}, "notes": ["The slab was started in the crystal's magnetic order, and no other was tried at the face.", "The surface stress is rough: in our test on one face of a metal, it went from 0.8 to 1.9 N/m with the mesh and the thickness.", "The moments are sizes, for each element's outermost atoms, however deep those lie. Each is within a sphere whose radius is about 0.4 of its atom's shortest bond, so a change in that bond at the face changes the value by that alone.", "The cut breaks 16.7 Ba–N (2.82 to 3.07 Å) and 1.7 Ba–O (2.74 Å) bonds per nm², for the two new faces together.", "The slab's two sides differ, so its energy and stress are their means, and any pair of numbers is in the order of the terminations.", "The slab is bare and stoichiometric. A learned potential (PET-OMat) chose its cut and starting positions, from which r²SCAN relaxed it, with its middle held. A reconstruction may have been missed, and no other thickness was tried.", "The values leave out spin–orbit coupling.", "The remaining notes are on the crystal's structure and ground state.", "The magnetic orders were compared without spin–orbit coupling, which is strong on Os, and can change which is lowest.", "r²SCAN can give a metal moments that are too large, or that the real one lacks, and can choose the wrong order."], "caution": "The crystal's structure or ground state is in some doubt; see the notes after the results.", "structure": {"cell": {"a": 8.087, "c": 17.32}, "sites": [["Ba", "18f", 0.0146, 0.4317, 0.7482], ["Os", "6c", 0, 0, 0.2492], ["O", "3a", 0, 0, 0], ["N", "18f", 0.0061, 0.2277, 0.2486]], "relaxed_in": "r²SCAN", "starting_structure": "a calculated one from the Materials Project", "slab": {"atoms": 30, "thickness_A": 10.9, "surface_cell": {"a": 7.41, "b": 8.09, "gamma": 90.3}}}, "values": {"mean_surface_energy_J_per_m2": 0.69, "work_function_eV": [2.88, 2.91], "mean_tensile_surface_stress_averaged_over_directions_N_per_m": 0.0, "outer_atoms_move_out_from_slab_middle_A": [{"Ba": -0.15}, {"N": -0.29}], "moment_within_spheres_of_topmost_atoms_μB": [{"Os": 0.45}, {"Os": 0.08}], "their_moment_within_spheres_in_the_crystal_μB": [{"Os": 0.37}, {"Os": 0.37}]}, "ground_state": {"method": "r²SCAN", "program": "dft", "energy_above_hull_meV_per_atom": 0, "magnetic_order": "ferromagnetic", "kind_of_order_is_decided_in_this_method": false}, "notes_on_the_results": {"notes": ["Another cut of this face gives 0.65 J/m², as the mean of its two sides.", "Another cut of this face gives 0.72 J/m².", "The remaining notes are on the crystal's structure and ground state.", "The magnetic order is undecided, since the lowest states are too close to rank with confidence.", "A distortion to a lower symmetry strains the crystal by up to 0.6% and shifts atoms by up to 0.04 Å, which is averaged out in the structure that is given."]}, "run_times": {"this_property": ["The learned potential PET-OMat, first guess at the structure, which DFT may not use (15 atoms): 10 s on 4 vCPUs (Intel Xeon).", "The learned potential PET-OMat, screening and relaxations of candidate slabs, 4 runs: from 59 s (at most 96 atoms, 1 face) to 4.7 min (at most 96 atoms, 14 faces) on 16 vCPUs, summing to 9.5 min.", "r²SCAN relaxation in a fixed cell, 7 runs (spin-polarised, cell with vacuum): from 2.1 min (30 atoms, 25 k-points, 8 steps) to 18 min (60 atoms, 15 k-points, 16 steps) on 16 vCPUs (AMD EPYC), summing to 47 min.", "r²SCAN single point, 9 runs (spin-polarised): from 95 s (30 atoms, 49 k-points, cell with vacuum) to 9.0 min (60 atoms, 28 k-points, cell with vacuum) on 16 vCPUs (AMD EPYC), summing to 30 min.", "Together these used 23 vCPU-hours.", "These runs were for 5 cuts of its faces together."]}}